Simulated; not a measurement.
{"formula": "RbGdMnSe3", "space_group": "Cmcm", "property": "orbital make-up of the electronic states", "method": {"name": "r²SCAN+rVV10, with Löwdin's projections of the states", "program": "our DFT code", "known_error": "In our tests on 61 crystals, our DFT code and VASP agreed within 0.05 eV on a centre and 1 point on a share nine times in ten, but another choice of orbitals often changes a share by 10 to 60% of itself, and typically moves a centre by 0.1 eV, or by 0.3 for an early metal's d and 0.7 for a metal's p."}, "notes": ["Our DFT code projects the states on free atoms' orbitals, made orthogonal by Löwdin's method, and our own script averages over energy, so counts and shares are approximate.", "A shell's centre is the mean energy of the middle 80% of its filled states, over all its element's atoms, and its marks are the means around their 10% and 90% points. Its count includes its share of the bonds, so a formally empty shell has one too.", "r²SCAN puts Gd's filled 4f states about 3 eV too high, and its empty ones too low.", "Energies are from the valence-band top, and states are counted down to −12 eV, or −17 for Rb 4p, Gd 5d and Se 4p. A shell may have gaps between its marks, so its centre is a mean and needn't be a level. Weight in a distant band can pull a mark far out, and the centre too.", "The shares of the highest filled and the lowest empty state are means over any states that are degenerate with them. Those within 0.3 eV can differ, since a flatter band nearby can outweigh that state.", "The rest of the states lies in shells that aren't named, such as most elements' outer s, or in no orbital, as between the atoms. Most metals' empty p shells aren't projected on, so their neighbours' counts and shares take in part of that weight.", "The d shell of Gd is wide enough to take in part of the neighbours' states, so its weight in the filled states can be too high.", "These states are calculated without spin–orbit coupling, which would split Gd 4f, Rb 4p and Se 4p.", "The remaining notes are on the crystal's structure and ground state.", "Without a U, the gap in r²SCAN+rVV10 of a compound with moments on an open d shell can be several times too narrow.", "r²SCAN+rVV10 can choose the wrong magnetic order, or give one to a crystal that really has none."], "caution": "The crystal's structure or ground state is in some doubt; see the notes after the results.", "values": {"filled_shells": {"Rb 4p": {"electrons_per_atom": 6.0, "centre_eV": -10.52, "lower_mark_eV": -10.7, "upper_mark_eV": -10.4}, "Gd 5d": {"electrons_per_atom": 1.9, "centre_eV": null, "lower_mark_eV": null, "upper_mark_eV": -0.9}, "Gd 4f": {"electrons_per_atom": 7.1, "centre_eV": -4.53, "lower_mark_eV": -4.6, "upper_mark_eV": -4.5}, "Mn 3d": {"electrons_per_atom": 5.4, "centre_eV": -2.51, "lower_mark_eV": -3.6, "upper_mark_eV": -0.6}, "Se 4p": {"electrons_per_atom": 4.9, "centre_eV": -1.95, "lower_mark_eV": -3.6, "upper_mark_eV": -0.5}}, "shares_within_0.3_eV_of_the_valence_band_top_percent": {"Se 4p": 69, "Mn 3d": 23, "Gd 5d": 2, "Gd 4f": 1, "the rest": 4}, "shares_within_0.3_eV_of_the_conduction_band_bottom_percent": {"Mn 3d": 38, "Gd 5d": 29, "Gd 4f": 21, "Se 4p": 6, "the rest": 7}, "shares_of_the_highest_filled_state_percent": {"Se 4p": 73, "Mn 3d": 20, "Gd 5d": 2, "Gd 4f": 2, "the rest": 3}, "shares_of_the_lowest_empty_state_percent": {"Mn 3d": 40, "Gd 5d": 39, "Gd 4f": 11, "Se 4p": 4, "the rest": 6}}, "structure": {"cell": {"a": 4.195, "b": 14.967, "c": 11.08}, "sites": [["Rb", "4c", 0, 0.2581, 0.25], ["Gd", "4a", 0, 0, 0], ["Mn", "4c", 0, 0.539, 0.25], ["Se", "4c", 0, 0.9409, 0.25], ["Se", "8f", 0, 0.374, 0.5597]], "relaxed_in": "r²SCAN+rVV10", "starting_structure": "a calculated one from the Open Quantum Materials Database"}, "ground_state": {"method": "r²SCAN+rVV10", "program": "our DFT code", "energy_above_hull_meV_per_atom": 0, "magnetic_order": "antiferromagnetic"}, "notes_on_the_results": {"notes": ["Part of Gd 5d lies far down, among the s bands, which pull its lower mark down to −11.1 eV, and can pull its centre too, which comes out at −3.05 eV, so neither is given as a value.", "The highest energy at which Rb 4p holds most of the states is −10.37 eV, and the next band begins 5.75 eV above that.", "The remaining notes are on the crystal's structure and ground state.", "In its magnetic order, a distortion shifts atoms by up to 0.01 Å, which is averaged out in the structure that is given."]}, "run_times": {"this_property": ["Our DFT code, r²SCAN+rVV10 single point with density of states (24 atoms, 36 k-points, 280-point k-mesh for the density of states, spin-polarised): 11 min on 16 vCPUs (Intel Xeon)."]}}